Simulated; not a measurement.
{"what": "the O 1s XPS line, atom by atom", "series": ["the O 1s line in this stack, by the atom's bonds and depth, with typical atoms of the commonest and the most unlike bondings", "the O 1s line of a film, from that of the amorphous InGaZnO₄ beside it, by the film", "the O 1s line of O in each bonding at an interface, from that of the amorphous InGaZnO₄ there, by the stack"], "stack": "amorphous SiO₂ on amorphous InGaZnO₄ (model 2)", "model": "The clean cell has 245 atoms and is 11.0 × 11.0 Å in the plane. It repeats 14 Å of amorphous InGaZnO₄ and 13 Å of amorphous SiO₂, with no vacuum. The periodic stack has 14 Å of amorphous InGaZnO₄ and 13 Å of amorphous SiO₂, with two abrupt interfaces and no hydrogen. Both glasses were melted and quenched together, with walls to keep their cations from mixing, on the learned potential NEP89, and then annealed on the learned potential PET-MAD, while a restraint kept the layers from polarising along the normal. This one was chosen from 8 that r²SCAN relaxed, by their energies, gaps, built-in fields and odd coordinations. r²SCAN aged it by keeping whichever of 280 local disturbances lowered it, and relaxed its atoms and its period at a fixed area. It is one model of many possible local structures.", "method": "XPS binding energies by ΔSCF in VASP 6.6.1, with plane waves to 420 eV and PAW potentials, in the screened hybrid HSE06, the meta-GGA r²SCAN and the GGA PBEsol, each self-consistent. A binding energy is the total energy with one core electron taken from one atom, less the ground state's, with the atoms held. The valence electrons relax about the hole. The hole is spherical and has no spin, and the other core electrons are frozen, so there are no multiplets, spin–orbit splittings, satellites or widths. The structures were relaxed beforehand in our DFT code's HSE06. The runs have the one k-point (¼, ¼, ¼). The electron leaves the cell, and the hole's periodic images are removed by this study's own solution of Komsa and Pasquarello's model, with the layers' calculated optical permittivities. That leaves a lone hole at its nearest interface, with the thick layer on each side going on for ever, and with any layer of under 8.5 Å between them as it is. No layer has free carriers. The PAW files are Ga_d, In_d, O, Si_GW and Zn. VASP's warning from BRMIX comes once, as a charged cell's run starts from neutral atoms' densities, and is harmless there. Where mixing didn't settle, a run went on by direct minimisation, and any error from FEXCP is that first try's.", "known_errors": "Against measurements, this study's HSE06 values (r²SCAN's at metals) were off on average by 0.32 eV (28.4%) in 55 shifts of atoms at interfaces or defects (with the right sign in 50 of the 51 of 0.3 eV or more), 0.33 eV (12.1%) in 16 shifts between layers (with the right sign in 16 of the 16 of 0.3 eV or more) and 0.42 eV (42% of a typical shift of 1 eV) in 38 lines counted from another element's or from a metal's Fermi level. Our marks are 25% with nine right signs in ten for each of the first two groups, and 0.5 eV for the third. By those, the first misses. Without GeO₂'s values, whose miss led us to change Ge's PAW file, the first group was 0.29 eV (26.6%) off, and the first misses. 49 more measured values have no calculated one. A measured peak's assignment to a bonding is itself often inferred, and some were measured on another shell, as Ga's and Ge's 3d. Of the shifts in the first two groups, O's 12 were 0.50 eV (32.1%) off. As a test of the frozen core, HSE06's shifts between gas molecules were set against all-electron ΔSCF in PySCF: O 1s was, on average over 15 shifts, 0.02 eV (1%) off. In r²SCAN, a cell of twice the area moved six shifts in three clean stacks by up to 0.04 eV (4% of a shift of 1 eV), and a 4 × 4 mesh of k-points by up to 0.01. A shift between two layers includes this model's interface dipole. Its error can only be judged from the band offsets, which have the functional's own error too. In our DFT code's HSE06 its barrier for holes from amorphous InGaZnO₄ into amorphous SiO₂, as a mean over its interfaces, is 0.48 eV (30%) under one laboratory's measurement.", "conventions": "A shift is positive where the binding energy is higher, and counts from a layer's mean line in the clean stack: O 1s from that of the amorphous InGaZnO₄. A mean line is that of the layer's regular inner atoms, with their mean initial state and the mean screening of up to three of them. A shift's initial-state part is that of the core's Kohn–Sham level in the ground state, and its final-state part is the rest, which comes from how the hole is screened. Each binding energy is calculated as a difference from the same line in a gas, and put on an absolute scale by the measured O 1s at 539.9 eV in H₂O (as given in Huang, J. Chem. Theory Comput., 20, 7990, 2024). A shift uses no measured value. The valence edge of amorphous InGaZnO₄ is its bulk's, at the layer's middle in the clean stack, in each functional's own bands, and a crystal's includes spin–orbit coupling. Its distance from this cell's last filled level is our DFT code's, with r²SCAN's for PBEsol. A measurement from the Fermi level is higher by that level's height over the edge. An IAO charge is an atom's charge in our DFT code's intrinsic atomic orbitals, in HSE06, without the hole. Atoms keep their numbers in the clean stack. A depth counts from the plane that divides two layers, which an interface's own atoms can lie on either side of. Interface 1 is amorphous InGaZnO₄ under amorphous SiO₂. Interface 2 is amorphous InGaZnO₄ over amorphous SiO₂.", "mean_lines": [{"line": "O 1s", "layer": "amorphous InGaZnO₄", "inner_atoms": 46, "of_which_a_hole_counts_in_the_mean": 3, "shift_eV": "the zero", "O 1s binding energy from the valence edge of amorphous InGaZnO₄, eV": {"HSE06": 527.93, "r²SCAN": 528.75, "PBEsol": 529.07}, "standard_deviation_of_their_initial_state_shifts_in_PBEsol_eV": 0.33, "slope_of_the_layer's_initial_state_shifts_along_z_in_PBEsol_eV_per_nm": -0.07, "part of the line that is screening by the other layers, in the continuum model, eV": 0.04}, {"line": "O 1s", "layer": "amorphous SiO₂", "inner_atoms": 34, "of_which_a_hole_counts_in_the_mean": 3, "shift_eV": {"HSE06": 1.82, "r²SCAN": 1.83, "PBEsol": 1.73}, "O 1s binding energy from the valence edge of amorphous InGaZnO₄, eV": {"HSE06": 529.75, "r²SCAN": 530.58, "PBEsol": 530.8}, "standard_deviation_of_their_initial_state_shifts_in_PBEsol_eV": 0.21, "slope_of_the_layer's_initial_state_shifts_along_z_in_PBEsol_eV_per_nm": -0.48, "part of the line that is screening by the other layers, in the continuum model, eV": -0.09}], "atoms_with_a_hole": [{"atom": "O230", "place": "7.0 Å into the amorphous InGaZnO₄ from interface 1", "bonds_angstrom": {"Ga15": 1.816, "Ga16": 1.899, "Zn55": 1.969}, "bond_angles_degrees": [90, 119, 139], "iao_charge": -0.94, "O 1s shift, eV": {"HSE06": -0.28, "r²SCAN": -0.26, "PBEsol": -0.26}, "parts_of_PBEsol's_shift_eV": {"initial_state": -0.48, "final_state": 0.22}}, {"atom": "O109", "place": "6.9 Å into the amorphous InGaZnO₄ from interface 1", "bonds_angstrom": {"Ga3": 1.888, "Zn59": 2.187, "In25": 2.223, "In38": 2.249}, "iao_charge": -0.9, "O 1s shift, eV": {"HSE06": -0.14, "r²SCAN": -0.15, "PBEsol": -0.16}, "parts_of_PBEsol's_shift_eV": {"initial_state": 0.0, "final_state": -0.16}}, {"atom": "O119", "place": "5.9 Å into the amorphous InGaZnO₄ from interface 1", "bonds_angstrom": {"Ga15": 1.92, "Zn59": 1.976, "Ga11": 2.06, "In25": 2.22}, "iao_charge": -0.89, "O 1s shift, eV": {"HSE06": 0.33, "r²SCAN": 0.31, "PBEsol": 0.32}, "parts_of_PBEsol's_shift_eV": {"initial_state": 0.39, "final_state": -0.07}}, {"atom": "O76", "place": "1.2 Å into the amorphous InGaZnO₄ from interface 1", "bonds_angstrom": {"Zn58": 1.871, "Zn56": 1.887, "In24": 2.069}, "bond_angles_degrees": [103, 120, 121], "iao_charge": -1.17, "O 1s shift, eV": {"HSE06": -0.52, "r²SCAN": -0.48, "PBEsol": -0.44}, "parts_of_PBEsol's_shift_eV": {"initial_state": -0.55, "final_state": 0.11}}, {"atom": "O120", "place": "0.6 Å into the amorphous InGaZnO₄ from interface 1", "bonds_angstrom": {"Ga6": 1.841, "In28": 2.045, "In36": 2.151}, "bond_angles_degrees": [98, 114, 137], "iao_charge": -0.84, "O 1s shift, eV": {"HSE06": 0.06, "r²SCAN": 0.02, "PBEsol": 0.02}, "parts_of_PBEsol's_shift_eV": {"initial_state": -0.23, "final_state": 0.25}}, {"atom": "O90", "place": "0.2 Å into the amorphous InGaZnO₄ from interface 1", "bonds_angstrom": {"Si149": 1.582, "In29": 1.977}, "bond_angles_degrees": [141], "iao_charge": -0.91, "O 1s shift, eV": {"HSE06": 0.42, "r²SCAN": 0.41, "PBEsol": 0.31}, "parts_of_PBEsol's_shift_eV": {"initial_state": -0.61, "final_state": 0.92}}, {"atom": "O241", "place": "0.4 Å into the amorphous SiO₂ from interface 1", "bonds_angstrom": {"Si144": 1.646, "In28": 2.14, "In33": 2.169}, "bond_angles_degrees": [113, 122, 123], "iao_charge": -0.87, "O 1s shift, eV": {"HSE06": 1.64, "r²SCAN": 1.6, "PBEsol": 1.44}, "parts_of_PBEsol's_shift_eV": {"initial_state": 0.73, "final_state": 0.71}}, {"atom": "O205", "place": "1.3 Å into the amorphous SiO₂ from interface 1", "bonds_angstrom": {"Si174": 1.6, "Si149": 1.601}, "bond_angles_degrees": [166], "iao_charge": -0.91, "O 1s shift, eV": {"HSE06": 1.91, "r²SCAN": 1.92, "PBEsol": 1.78}, "parts_of_PBEsol's_shift_eV": {"initial_state": 0.07, "final_state": 1.71}}, {"atom": "O182", "place": "4.6 Å into the amorphous SiO₂ from interface 1", "bonds_angstrom": {"Si153": 1.591, "Si145": 1.626}, "bond_angles_degrees": [132], "iao_charge": -0.93, "O 1s shift, eV": {"HSE06": 2.0, "r²SCAN": 2.01, "PBEsol": 1.89}, "parts_of_PBEsol's_shift_eV": {"initial_state": 0.1, "final_state": 1.79}}, {"atom": "O130", "place": "5.7 Å into the amorphous SiO₂ from interface 1", "bonds_angstrom": {"Si170": 1.604, "Si152": 1.609}, "bond_angles_degrees": [148], "iao_charge": -0.93, "O 1s shift, eV": {"HSE06": 1.83, "r²SCAN": 1.85, "PBEsol": 1.74}, "parts_of_PBEsol's_shift_eV": {"initial_state": -0.15, "final_state": 1.89}}, {"atom": "O244", "place": "5.9 Å into the amorphous SiO₂ from interface 1", "bonds_angstrom": {"Si169": 1.611, "Si143": 1.622}, "bond_angles_degrees": [122], "iao_charge": -0.93, "O 1s shift, eV": {"HSE06": 1.67, "r²SCAN": 1.67, "PBEsol": 1.58}, "parts_of_PBEsol's_shift_eV": {"initial_state": -0.31, "final_state": 1.89}}, {"atom": "O64", "place": "2.7 Å into the amorphous SiO₂ from interface 2", "bonds_angstrom": {"Si163": 1.629, "Si142": 1.636}, "bond_angles_degrees": [116], "iao_charge": -0.92, "O 1s shift, eV": {"HSE06": 1.58, "r²SCAN": 1.57, "PBEsol": 1.47}, "parts_of_PBEsol's_shift_eV": {"initial_state": -0.12, "final_state": 1.59}}, {"atom": "O100", "place": "1.8 Å into the amorphous SiO₂ from interface 2", "bonds_angstrom": {"Si162": 1.587, "In31": 2.049}, "bond_angles_degrees": [128], "iao_charge": -0.93, "O 1s shift, eV": {"HSE06": -0.35, "r²SCAN": -0.34, "PBEsol": -0.37}, "parts_of_PBEsol's_shift_eV": {"initial_state": -1.37, "final_state": 1.0}}, {"atom": "O61", "place": "0.5 Å into the amorphous SiO₂ from interface 2", "bonds_angstrom": {"Si148": 1.67, "Si142": 1.709, "Zn41": 2.208}, "bond_angles_degrees": [106, 113, 141], "iao_charge": -0.96, "O 1s shift, eV": {"HSE06": 2.26, "r²SCAN": 2.23, "PBEsol": 2.08}, "parts_of_PBEsol's_shift_eV": {"initial_state": 0.99, "final_state": 1.09}}, {"atom": "O92", "place": "0.1 Å into the amorphous SiO₂ from interface 2", "bonds_angstrom": {"Si146": 1.612, "Zn50": 1.962, "In22": 2.314}, "bond_angles_degrees": [99, 107, 136], "iao_charge": -1.03, "O 1s shift, eV": {"HSE06": 0.34, "r²SCAN": 0.34, "PBEsol": 0.29}, "parts_of_PBEsol's_shift_eV": {"initial_state": -0.5, "final_state": 0.79}}, {"atom": "O137", "place": "0.1 Å into the amorphous InGaZnO₄ from interface 2", "bonds_angstrom": {"Si161": 1.651, "Zn47": 1.873, "Zn42": 2.078}, "bond_angles_degrees": [118, 119, 122], "iao_charge": -1.13, "O 1s shift, eV": {"HSE06": 1.48, "r²SCAN": 1.45, "PBEsol": 1.38}, "parts_of_PBEsol's_shift_eV": {"initial_state": 0.6, "final_state": 0.78}}, {"atom": "O101", "place": "0.5 Å into the amorphous InGaZnO₄ from interface 2", "bonds_angstrom": {"Si161": 1.614, "In31": 2.166, "In39": 2.222}, "bond_angles_degrees": [103, 123, 134], "iao_charge": -0.89, "O 1s shift, eV": {"HSE06": 0.87, "r²SCAN": 0.85, "PBEsol": 0.76}, "parts_of_PBEsol's_shift_eV": {"initial_state": -0.02, "final_state": 0.78}}, {"atom": "O94", "place": "0.9 Å into the amorphous InGaZnO₄ from interface 2", "bonds_angstrom": {"Si141": 1.63, "Zn47": 1.909, "In35": 2.182}, "bond_angles_degrees": [112, 117, 130], "iao_charge": -1.02, "O 1s shift, eV": {"HSE06": 1.2, "r²SCAN": 1.17, "PBEsol": 1.06}, "parts_of_PBEsol's_shift_eV": {"initial_state": 0.31, "final_state": 0.75}}, {"atom": "O121", "place": "1.8 Å into the amorphous InGaZnO₄ from interface 2", "bonds_angstrom": {"Zn47": 1.858, "Ga18": 1.869, "Ga9": 1.889}, "bond_angles_degrees": [106, 113, 129], "iao_charge": -0.95, "O 1s shift, eV": {"HSE06": 0.7, "r²SCAN": 0.69, "PBEsol": 0.67}, "parts_of_PBEsol's_shift_eV": {"initial_state": 0.33, "final_state": 0.34}}, {"atom": "O135", "place": "2.9 Å into the amorphous InGaZnO₄ from interface 2", "bonds_angstrom": {"Ga14": 1.894, "Zn53": 1.907, "In37": 2.088, "Zn50": 2.204}, "iao_charge": -0.99, "O 1s shift, eV": {"HSE06": 0.02, "r²SCAN": 0.01, "PBEsol": 0.04}, "parts_of_PBEsol's_shift_eV": {"initial_state": -0.02, "final_state": 0.06}}], "agreement_of_the_functionals_on_those_shifts": {"margin": 0.1, "all methods": {"on_each_atom's_sign": {"agree": 18, "disagree": 0, "too_close_to_tell": 2}, "on_each_pair's_order": {"agree": 175, "disagree": 0, "too_close_to_tell": 15}}, "r²SCAN against HSE06": {"on_each_atom's_sign": {"agree": 18, "disagree": 0, "too_close_to_tell": 2}, "on_each_pair's_order": {"agree": 179, "disagree": 0, "too_close_to_tell": 11}, "mean_difference": -0.0075, "mean_absolute_difference_as_percent_of_the_mean_size": 1.9, "mean_absolute_difference_in_changes_between_atoms_as_percent_of_their_mean_size": 2.3}, "PBEsol against HSE06": {"on_each_atom's_sign": {"agree": 18, "disagree": 0, "too_close_to_tell": 2}, "on_each_pair's_order": {"agree": 175, "disagree": 0, "too_close_to_tell": 15}, "mean_difference": -0.071, "mean_absolute_difference_as_percent_of_the_mean_size": 8.5, "mean_absolute_difference_in_changes_between_atoms_as_percent_of_their_mean_size": 7.7}}, "PBEsol's initial-state shifts of all the O atoms, with no hole": [{"layer": "amorphous InGaZnO₄", "bonded_to": "three Ga", "atoms": 4, "mean_eV": 0.02, "range_eV": [-0.13, 0.16]}, {"layer": "amorphous InGaZnO₄", "bonded_to": "three Ga and one In", "atoms": 3, "mean_eV": 0.42, "range_eV": [0.22, 0.8]}, {"layer": "amorphous InGaZnO₄", "bonded_to": "two Ga and one In", "atoms": 1, "mean_eV": -0.41}, {"layer": "amorphous InGaZnO₄", "bonded_to": "two Ga and two In", "atoms": 2, "mean_eV": 0.39, "range_eV": [0.26, 0.52]}, {"layer": "amorphous InGaZnO₄", "bonded_to": "two Ga, one In and one Zn", "atoms": 4, "mean_eV": 0.1, "range_eV": [-0.2, 0.39]}, {"layer": "amorphous InGaZnO₄", "bonded_to": "two Ga and one Zn", "atoms": 10, "mean_eV": -0.06, "range_eV": [-0.48, 0.44]}, {"layer": "amorphous InGaZnO₄", "bonded_to": "two Ga and two Zn", "atoms": 3, "mean_eV": 0.37, "range_eV": [0.14, 0.76]}, {"layer": "amorphous InGaZnO₄", "bonded_to": "two In and one Ga", "atoms": 4, "mean_eV": -0.11, "range_eV": [-0.23, -0.04]}, {"layer": "amorphous InGaZnO₄", "bonded_to": "three In and one Ga", "atoms": 3, "mean_eV": 0.35, "range_eV": [0.15, 0.74]}, {"layer": "amorphous InGaZnO₄", "bonded_to": "two In, one Ga and one Zn", "atoms": 5, "mean_eV": 0.11, "range_eV": [-0.31, 0.41]}, {"layer": "amorphous InGaZnO₄", "bonded_to": "one Ga, one In and one Zn", "atoms": 6, "mean_eV": -0.2, "range_eV": [-0.48, 0.02]}, {"layer": "amorphous InGaZnO₄", "bonded_to": "two Zn, one Ga and one In", "atoms": 9, "mean_eV": -0.1, "range_eV": [-0.41, 0.41]}, {"layer": "amorphous InGaZnO₄", "bonded_to": "two Zn and one Ga", "atoms": 1, "mean_eV": -0.41}, {"layer": "amorphous InGaZnO₄", "bonded_to": "three Zn and one Ga", "atoms": 1, "mean_eV": -0.24}, {"layer": "amorphous InGaZnO₄", "bonded_to": "three In", "atoms": 1, "mean_eV": -0.29}, {"layer": "amorphous InGaZnO₄", "bonded_to": "four In", "atoms": 1, "mean_eV": 0.18}, {"layer": "amorphous InGaZnO₄", "bonded_to": "three In and one Zn", "atoms": 2, "mean_eV": -0.13, "range_eV": [-0.35, 0.08]}, {"layer": "amorphous InGaZnO₄", "bonded_to": "two In and one Zn", "atoms": 3, "mean_eV": -0.46, "range_eV": [-0.56, -0.25]}, {"layer": "amorphous InGaZnO₄", "bonded_to": "two In and two Zn", "atoms": 1, "mean_eV": -0.42}, {"layer": "amorphous InGaZnO₄", "bonded_to": "two Zn and one In", "atoms": 3, "mean_eV": -0.24, "range_eV": [-0.55, 0.21]}, {"layer": "amorphous InGaZnO₄", "bonded_to": "three Zn and one In", "atoms": 2, "mean_eV": -0.23, "range_eV": [-0.32, -0.14]}, {"layer": "amorphous SiO₂", "bonded_to": "one Ga, one In and one Si", "atoms": 1, "mean_eV": -0.2}, {"layer": "amorphous SiO₂", "bonded_to": "one Ga, one Si and one Zn", "atoms": 1, "mean_eV": -0.55}, {"layer": "amorphous SiO₂", "bonded_to": "two In and one Si", "atoms": 6, "mean_eV": 0.04, "range_eV": [-0.58, 0.73]}, {"layer": "amorphous SiO₂", "bonded_to": "one In and one Si", "atoms": 5, "mean_eV": -0.9, "range_eV": [-1.37, -0.52]}, {"layer": "amorphous SiO₂", "bonded_to": "two Si and one In", "atoms": 2, "mean_eV": 0.96, "range_eV": [0.54, 1.39]}, {"layer": "amorphous SiO₂", "bonded_to": "one In, one Si and one Zn", "atoms": 7, "mean_eV": -0.01, "range_eV": [-0.5, 0.41]}, {"layer": "amorphous SiO₂", "bonded_to": "two Si", "atoms": 56, "mean_eV": -0.09, "range_eV": [-0.65, 0.5]}, {"layer": "amorphous SiO₂", "bonded_to": "two Si and one Zn", "atoms": 1, "mean_eV": 0.99}, {"layer": "amorphous SiO₂", "bonded_to": "two Zn and one Si", "atoms": 2, "mean_eV": 0.14, "range_eV": [-0.33, 0.6]}], "median minutes for one hole on 32 CPUs, with each functional starting from the last one's orbitals": {"PBEsol": 6.3, "r²SCAN": 6.4, "HSE06": 66.1}, "run_times": ["single points of the ground state in VASP, in PBEsol, then r²SCAN, then HSE06 (245 atoms): 4,567 s on 32 vCPUs (AMD EPYC).", "single points with a core hole in VASP, in PBEsol, then r²SCAN, then HSE06, 20 runs (245 atoms): 3,062 to 6,861 s each on 32 vCPUs (AMD EPYC, Intel Xeon)."]}